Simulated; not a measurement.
{"formula": "La2Ni12Cu5", "space_group": "R-3m", "property": "magnetic ground state among collinear orders", "method": {"name": "r²SCAN", "program": "dft", "known_error": "On metals of V to Ni other than oxides and halides in our tests, it told rightly whether a magnet has a net moment or is an antiferromagnet in 82 of 96, made strong magnets' net moments 14% too large on average, and gave moments to 13 of 22 that have no magnetic order. Its competing phases and elements may have used any of our builds. Put on one zero, their energies agreed within 0.13 meV per atom in nine of ten, but about one magnetic run in fifty ended in another state."}, "notes": ["The moments are spins alone, and a site's is that within a sphere whose radius is about 0.4 of its atom's shortest bond.", "A label such as Ni1 counts that element's sites, in the structure's order.", "Moments that are too large can reverse the polarisation's sign, as they do in iron.", "In our tests r²SCAN made most magnetic metals' net moments too large, a few by over half. A weak moment can be several times too large, and even a large one may not be real."], "caution": "Some of these results are doubtful; see the notes after them.", "values": {"magnetic_order": "ferromagnetic", "kind_of_order_is_decided_in_this_method": true, "net_moment_μB_per_formula_unit": 3.39, "magnetisation_T": 0.16, "site_moments_μB": {"La": -0.07, "Ni1": 0.38, "Ni2": 0.32}, "spin_polarisation_at_fermi_level_percent": -55, "list_of_orders": [{"order": "parallel spins", "energy_meV_per_magnetic_atom": 0}, {"order": "spins opposed in all of the Ni1–Ni1 pairs at 4.11 Å (0.3 μB on only half of the Ni)", "energy_meV_per_magnetic_atom": 7.4}, {"order": "spins opposed in all of the Ni2–Ni2 pairs at 3.80 Å (0.2 μB on only half of the Ni)", "energy_meV_per_magnetic_atom": 11.9}]}, "structure": {"cell": {"a": 8.379, "c": 12.174}, "sites": [["La", "6c", 0, 0, 0.3436], ["Ni", "18f", 0.288, 0, 0], ["Ni", "18h", 0.167, 0.833, 0.4894], ["Cu", "6c", 0, 0, 0.0963], ["Cu", "9d", 0.5, 0, 0.5]], "relaxed_in": "r²SCAN", "starting_structure": "a calculated one from the Alexandria database"}, "ground_state": {"method": "r²SCAN", "program": "dft", "energy_above_hull_meV_per_atom": 54}, "notes_on_the_results": {"notes": ["By their coarse meshes of k-points, the list's energies can be several meV off.", "The polarisation is averaged over about 0.1 eV, and is negative since it favours the minority spin.", "DFT often gives a metal weak moments that the real one lacks, so this one's may not be real.", "This is the lowest state found from eight collinear starts. The list's distances and energies, per Ni, are from rougher runs with fewer k-points, on the structure relaxed from parallel spins. With the full k-points, and relaxed only where that promised a gain, the best other state lies 7.0 meV per Ni higher. The list leaves out the state without moments, which lies at +12.2."]}}